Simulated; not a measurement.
{"formula": "Rb2HfO2(OH)2", "space_group": "C2/m", "property": "orbital make-up of the electronic states", "method": {"name": "r²SCAN, with Löwdin's projections of the states", "program": "our DFT code", "known_error": "In our tests on 61 crystals, our DFT code and VASP agreed within 0.05 eV on a centre and 1 point on a share nine times in ten, but another choice of orbitals often changes a share by 10 to 60% of itself, and typically moves a centre by 0.1 eV, or by 0.3 for an early metal's d and 0.7 for a metal's p."}, "notes": ["Our DFT code projects the states on free atoms' orbitals, made orthogonal by Löwdin's method, and our own script averages over energy, so counts and shares are approximate.", "A shell's centre is the mean energy of the middle 80% of its filled states, over all its element's atoms, and its marks are the means around their 10% and 90% points. Its count includes its share of the bonds, so a formally empty shell has one too.", "What a shell has below the lowest energy that is counted, as in the 2s bands of N, O and F, is left out, so its count can be short.", "Energies are from the valence-band top, and states are counted down to −12 eV, or −17 for Rb 4p. A shell may have gaps between its marks, so its centre is a mean and needn't be a level. Weight in a distant band can pull a mark far out, and the centre too.", "The shares of the highest filled and the lowest empty state are means over any states that are degenerate with them. Those within 0.3 eV can differ, since a flatter band nearby can outweigh that state.", "These states are calculated without spin–orbit coupling, which would split Hf 5d and Rb 4p.", "The remaining notes are on the crystal's structure and ground state.", "The gap in r²SCAN is typically 20 to 30% too narrow, by our tests."], "caution": "Some of these results are doubtful; see the notes after them.", "structure": {"cell": {"a": 13.521, "b": 6.183, "c": 3.179, "beta": 101.84}, "sites": [["Rb", "4i", 0.363, 0, 0.9086], ["Hf", "2a", 0, 0, 0], ["O", "4h", 0, 0.2184, 0.5], ["O", "4i", 0.1637, 0, 0.1646], ["H", "4i", 0.1712, 0, 0.4736]], "relaxed_in": "r²SCAN", "starting_structure": "a calculated one from the Alexandria database"}, "values": {"filled_shells": {"Rb 4p": {"electrons_per_atom": 6.0, "centre_eV": -9.72, "lower_mark_eV": -10.5, "upper_mark_eV": -9.2}, "Hf 5d": {"electrons_per_atom": 1.8, "centre_eV": -2.51, "lower_mark_eV": -4.8, "upper_mark_eV": -1.3}, "O 2p": {"electrons_per_atom": 5.1, "centre_eV": -1.94, "lower_mark_eV": -4.9, "upper_mark_eV": -0.4}, "H 1s": {"electrons_per_atom": 0.3, "centre_eV": -5.52, "lower_mark_eV": -6.6, "upper_mark_eV": -4.4}}, "shares_within_0.3_eV_of_the_valence_band_top_percent": {"O 2p": 95, "the rest": 4}, "shares_within_0.3_eV_of_the_conduction_band_bottom_percent": {"H 1s": 10, "Hf 5d": 3, "O 2p": 3, "the rest": 84}, "shares_of_the_highest_filled_state_percent": {"O 2p": 97, "the rest": 3}, "shares_of_the_lowest_empty_state_percent": {"H 1s": 9, "Hf 5d": 3, "O 2p": 1, "the rest": 86}}, "ground_state": {"method": "r²SCAN", "program": "our DFT code", "energy_above_hull_meV_per_atom": 37, "magnetic_order": "none"}, "notes_on_the_results": {"notes": ["The highest energy at which Rb 4p holds most of the states is −8.77 eV, and the next band begins 2.30 eV above that.", "The rest of the states lies in shells that aren't named, such as most elements' outer s, or in no orbital, as between the atoms. At the conduction-band bottom it is so large that the named shells are a poor description. Most metals' empty p shells aren't projected on, so their neighbours' counts and shares take in part of that weight."]}, "run_times": {"this_property": ["Our DFT code, r²SCAN single point with density of states (9 atoms, 200 k-points, 1,800-point k-mesh for the density of states): 31 s on 16 vCPUs (Intel Xeon)."]}}